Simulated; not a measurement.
{"formula": "MnF4", "space_group": "C2/c", "property": "orbital make-up of the electronic states", "method": {"name": "r²SCAN+U+rVV10 (U = 1.7 eV on Mn), with Löwdin's projections of the states", "program": "our DFT code", "known_error": "In our tests on eleven compounds of Cr to Ni, VASP's U, which acts on other orbitals than our DFT code's, gave the d states 1 to 9 points more of the valence edge, in one made the lowest empty state another band's, and moved the d states' centre up by up to 0.4 eV and the anion's p down by up to 0.6 in the five where those were compared, while another choice of orbitals often changes a share by 10 to 60% of itself."}, "notes": ["Our DFT code projects the states on free atoms' orbitals, made orthogonal by Löwdin's method, and our own script averages over energy, so counts and shares are approximate.", "A shell's centre is the mean energy of the middle 80% of its filled states, over all its element's atoms, and its marks are the means around their 10% and 90% points. Its count includes its share of the bonds, so a formally empty shell has one too.", "What a shell has below the lowest energy that is counted, as in the 2s bands of N, O and F, is left out, so its count can be short.", "Energies are from the valence-band top, and states are counted down to −12 eV. A shell may have gaps between its marks, so its centre is a mean and needn't be a level. Weight in a distant band can pull a mark far out, and the centre too.", "The U lowers the filled states of the shell that it acts on and raises the empty ones, so these figures depend on its size.", "The shares of the highest filled and the lowest empty state are means over any states that are degenerate with them. Those within 0.3 eV can differ, since a flatter band nearby can outweigh that state.", "The rest of the states lies in shells that aren't named, such as most elements' outer s, or in no orbital, as between the atoms. Most metals' empty p shells aren't projected on, so their neighbours' counts and shares take in part of that weight.", "The remaining notes are on the crystal's structure and ground state.", "In our tests on five chlorides and bromides, the gap in r²SCAN with a U was up to 1.5 eV too narrow. We have tested no fluoride, whose gap may be several eV too narrow.", "r²SCAN+U+rVV10 can choose the wrong magnetic order, or give one to a crystal that really has none."], "structure": {"cell": {"a": 14.159, "b": 9.477, "c": 6.969, "beta": 102.03}, "sites": [["Mn", "8f", 0.0019, 0.2564, 0.4975], ["Mn", "8f", 0.1889, 0.0019, 0.617], ["F", "4e", 0, 0.1775, 0.25], ["F", "4e", 0, 0.6804, 0.25], ["F", "8f", 0.0627, 0.3991, 0.1043], ["F", "8f", 0.0653, 0.0882, 0.6081], ["F", "8f", 0.1118, 0.3318, 0.5035], ["F", "8f", 0.1155, 0.1573, 0.0051], ["F", "8f", 0.1818, 0.0704, 0.3631], ["F", "8f", 0.2072, 0.4119, 0.8832], ["F", "8f", 0.2444, 0.1522, 0.7167]], "relaxed_in": "r²SCAN+U+rVV10 (U = 1.7 eV on Mn)", "starting_structure": "a guess, made by putting other elements into another crystal's structure, and relaxing or resizing it with learned potentials"}, "values": {"filled_shells": {"Mn 3d": {"electrons_per_atom": 4.6, "centre_eV": -3.78, "lower_mark_eV": -5.6, "upper_mark_eV": -0.6}, "F 2p": {"electrons_per_atom": 5.5, "centre_eV": -2.61, "lower_mark_eV": -5.3, "upper_mark_eV": -0.6}}, "shares_within_0.3_eV_of_the_valence_band_top_percent": {"F 2p": 73, "Mn 3d": 26, "the rest": 1}, "shares_within_0.3_eV_of_the_conduction_band_bottom_percent": {"Mn 3d": 66, "F 2p": 28, "the rest": 6}, "shares_of_the_highest_filled_state_percent": {"F 2p": 75, "Mn 3d": 24, "the rest": 1}, "shares_of_the_lowest_empty_state_percent": {"Mn 3d": 67, "F 2p": 27, "the rest": 6}}, "ground_state": {"method": "r²SCAN+U+rVV10", "program": "our DFT code", "energy_above_hull_meV_per_atom": 12, "magnetic_order": "antiferromagnetic"}, "notes_on_the_results": {"notes": ["The remaining notes are on the crystal's structure and ground state.", "The crystal lies 12 meV per atom above another structure of this formula, one from the Materials Project in space group I4_1/a."]}, "run_times": {"this_property": ["Our DFT code, r²SCAN+U+rVV10 single point with density of states (40 atoms, 4×4×4 k-mesh, 392-point k-mesh for the density of states, spin-polarised): 19 min on 16 vCPUs (Intel Xeon)."]}}